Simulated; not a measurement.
{"formula": "TlAsS2", "space_group": "P2_1/c", "property": "an insulator's quasiparticle gap, as photoemission measures it", "method": {"name": "G₀W₀, starting from the crystal as relaxed in r²SCAN+rVV10", "program": "dft", "settings": {"start": "HSE06"}, "as_run": ["G₀W₀ from HSE06, by the DFT code, on the structure that r²SCAN+rVV10 relaxed in the DFT code, with the screening's full dependence on frequency and without spin–orbit coupling or phonons."], "by_quantity": ["band gap, least direct gap: G₀W₀ from HSE06"], "in_general": "One step of many-body perturbation theory corrects a starting functional's band edges for screened exchange and correlation. Excitons, phonons and spin–orbit coupling, which usually lower absorption edges, are left out. Started from r²SCAN it averaged 0.1 eV above 24 simple solids' measured gaps, and started from HSE06 0.3, scattering by 0.2. From r²SCAN, shallow filled d levels left gaps too narrow, by 1.4 eV in CuCl and 0.5 in ZnO, probably partly because our basis is incomplete. The DFT code calculates the quasiparticle levels. Our own scripts extrapolate them in plane waves and k-points, interpolate the corrections onto the crystal's denser bands, and for heavy atoms may estimate spin–orbit coupling from its effect in r²SCAN."}, "notes": ["G₀W₀ from HSE06, by the DFT code, on the structure that r²SCAN+rVV10 relaxed in the DFT code, with the screening's full dependence on frequency and without spin–orbit coupling or phonons."], "caution": "Some of these results are doubtful; see the notes after them.", "structure": {"cell": {"a": 6.097, "b": 11.36, "c": 12.3, "beta": 104.65}, "sites": [["Tl", "4e", 0.165, 0.1864, 0.0539], ["Tl", "4e", 0.2677, 0.5572, 0.8992], ["As", "4e", 0.2244, 0.6648, 0.1941], ["As", "4e", 0.4635, 0.0886, 0.8632], ["S", "4e", 0.1874, 0.5577, 0.6497], ["S", "4e", 0.2679, 0.0388, 0.681], ["S", "4e", 0.2788, 0.6851, 0.3754], ["S", "4e", 0.421, 0.2109, 0.3319]], "relaxed_in": "r²SCAN+rVV10", "starting_structure": "a measured one from the Crystallography Open Database"}, "values": {"band_gap_by_G₀W₀_from_HSE06_in_eV": 2.65, "least_direct_gap_by_G₀W₀_from_HSE06_in_eV": 2.83, "excess_of_the_least_direct_gap_over_the_band_gap_by_G₀W₀_from_HSE06_in_eV": 0.18}, "notes_on_the_results": {"notes": ["Band gap by G₀W₀: 2.65 eV, indirect, from a point near k = (0.42, 0.04, −0.42) to Γ. The least direct gap is 2.83 eV, at the zone-boundary point k = (0.5, 0, 0). Here k is in the reciprocal axes of the conventional cell.", "In HSE06, G₀W₀'s two edge states lie 2.19 eV apart. With bare exact exchange in place of HSE06's exchange and correlation they would lie 7.1 eV apart, so screening takes back 4.4 eV. The quasiparticles' weights Z are 0.78 at the top and 0.80 at the bottom.", "Convergence: 8 k-points, with the screening and the empty bands cut off at 100 eV, give an unconverged 2.51 eV. Extrapolating the mesh, from 4 and 8 points, changes that by +0.01 eV. Extrapolating the basis, by runs with harder PAW files and cutoffs of up to 260 eV on a coarser mesh, from r²SCAN, and by a remainder that is fitted to higher cutoffs in small cells, changes it by +0.13 eV. An edge lies between the mesh's points, where the correction is interpolated. The numerical error is about ±0.06 eV, mostly from the basis.", "Spin–orbit coupling narrows r²SCAN's gap by 0.08 eV."], "on_the_method": {"caveats": ["An edge lies between the mesh's points, where the correction is interpolated. The numerical error is about ±0.06 eV, mostly from the basis."], "uncertainty_of_the_calculation": {"band gap": "0.06 eV"}}}, "run_times": {"this_calculation": ["G₀W₀@HSE06 quasiparticle energies with their ground state (32 atoms, 4 k-points, 2,031 bands, 100 eV screening cutoff): 3.0 min on 16 vCPUs (Intel Xeon).", "G₀W₀@HSE06 quasiparticle energies with their ground state (32 atoms, 8 k-points, 2,031 bands, 100 eV screening cutoff): 2.0 min on 60 vCPUs (AMD EPYC).", "G₀W₀@r²SCAN quasiparticle energies with their ground state, 2 runs (32 atoms, 2 k-points): 25 s (2,031 bands, 100 eV screening cutoff) and 60 s (2,206 bands, 105 eV screening cutoff) on 16 vCPUs (AMD EPYC).", "G₀W₀@r²SCAN quasiparticle energies with their ground state, 2 runs (32 atoms, 2 k-points): 85 s (4,159 bands, 165 eV screening cutoff) and 6.3 min (8,038 bands, 260 eV screening cutoff) on 60 vCPUs (AMD EPYC).", "r²SCAN+rVV10 single point with band energies (32 atoms, 12 k-points, bands at 2 k-points): 8 s on 16 vCPUs (AMD EPYC).", "r²SCAN single point (32 atoms, 12 k-points): 28 s on 4 vCPUs (Intel Xeon).", "r²SCAN single point (32 atoms, 54 k-points): 21 s on 16 vCPUs (Intel Xeon).", "r²SCAN single point with band energies, 3 runs (32 atoms, 12 k-points): from 12 s (bands at 17 k-points) to 46 s (bands at 63 k-points) on 16 vCPUs, summing to 84 s.", "r²SCAN single point with band energies (32 atoms, 12 k-points, bands at 2 k-points): 29 s on 4 vCPUs (Intel Xeon).", "r²SCAN+SOC single point with band energies (32 atoms, 12 k-points, with a search for the band edges over many further k-points): 65 s on 16 vCPUs (Intel Xeon).", "Together these used 12 vCPU-hours."]}}